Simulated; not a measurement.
{"material": "amorphous Al₀.₇P₀.₃O₁.₈ on InAs", "family": "amorphous insulators on silicon, germanium and other cubic channels", "design": {"channel": "InAs", "host": "Al", "guest": "P", "share": 0.3, "nitrogen": 0}, "what": "band alignment of amorphous Al₀.₇P₀.₃O₁.₈ and InAs(001), as the mean of 10 stacks", "method": "A stack is periodic, with two abrupt interfaces on InAs(001), and has no native oxide, interlayer, hydrogen or fixed charge. Both of the channel's faces end in In. The insulator has just enough extra anions to take the electrons of the faces' cut bonds. The insulator was melted and quenched between the faces by the learned potential PET-MAD, with every mass set to 25 u, under restraints that keep the channel whole, its back bonds free of anions, the anions apart and the film unpolarised. Then r²SCAN relaxed it for up to about eight steps at one k-point, with the channel's inner planes held, and lined up the two sides by the potentials at their atoms. The insulator's edges are medians over 6 cells of the glass alone, which PET-MAD quenched and r²SCAN relaxed. They are from PBE0 with 1/ε∞ of exact exchange, in one snapshot of PET-MAD's zero-point and 300 K vibrations. The channel's edges are HSE06's at r²SCAN's lattice, with the valence edge raised as spin–orbit coupling raises r²SCAN's. The code is our DFT code, but for the channel's lattice and spin–orbit shift and the glass's ε∞, which are VASP's. The optical permittivity is from r²SCAN in VASP.", "check_against_measurements": {"summary": "This method failed its check, against internal photoemission from one group on 12 channels and photoemission from seven groups on silicon. Between channels, a change in the insulator's conduction edge over the channel's valence edge was 0.68 eV off (root mean square), where 0.5 was allowed and predicting no change gives 0.70. A change of insulator was 0.69 eV off for electrons, against 0.64, and 0.87 for holes, against 0.92. Without silica, both were about twice as far off as predicting no change. Against internal photoemission, the conduction edges of insulators other than silica lay 0.5 eV too low on silicon, on average, and 0.5 eV too high on germanium. Barriers for holes were 0.7 eV too high on average, and Al₂O₃'s and HfO₂'s on silicon 0.9 to 2.3 eV too high. Nine of the alloy channels weren't compared, SiGe among them. The channel's gap, which the barrier for electrons subtracts, is unchecked, as are the density, the permittivity and the bonds.", "properties": {}}, "caveats": ["The potential feels no long-range field, and it sets where the ions near the interface end up, and so the interface's dipole. Melting eight pairs again in r²SCAN moved their mean barriers by up to 0.7 eV, and the standard errors leave that out.", "A stack has a gap if r²SCAN gives it over 0.3 eV at its one k-point. The others are averaged in, and the mean is unsound if they are the majority.", "By our own rule, a cell is partly crystallised if its cations' strongest Bragg peak is over half a perfect crystal's. Glassy ones have 0.15 to 0.4 of it, and some lie between.", "The hybrid's gaps of these glasses can miss those of real films by about 2 eV either way. Silica's is 9.9 eV against a measured 8.9 (Afanas'ev and Stesmans, 2000)."], "against_photoemission": "This very pair wasn't compared. In the check's Al₂O₃ on InAs, the insulator's conduction edge over the channel's valence edge is 0.26 eV above one group's measured value, and the barrier for holes is 0.80 eV above what follows from that group's gap of the insulator. This design may miss by another amount.", "percent_of_stacks_with_a_gap": 80.0, "channel_gap_ev": 0.236, "values": {"electron_barrier_ev": 4.582, "hole_barrier_ev": 3.776, "insulator_gap_ev": 8.593, "density_g_cm3": 2.417, "optical_permittivity": 2.249}, "standard_errors_of_sampling": {"electron_barrier_ev": 0.155, "hole_barrier_ev": 0.167, "insulator_gap_ev": 0.086, "density_g_cm3": 0.038, "optical_permittivity": 0.019}, "standard_deviation_between_stacks_ev": 0.477, "with_the_glass_edges_from": {"r2scan": {"electron_barrier_ev": 3.481, "hole_barrier_ev": 1.311}, "hse06": {"electron_barrier_ev": 3.709, "hole_barrier_ev": 2.171}, "dielectric_dependent_pbe0_at_rest": {"electron_barrier_ev": 4.723, "hole_barrier_ev": 3.943}}, "partly_crystallised_but_counted_with_the_rest": {"stacks": "0 of 10", "cells_of_the_glass": "0 of 6"}, "definitions": "The barrier for holes is the channel's valence edge less the insulator's, and that for electrons is the insulator's conduction edge less the channel's. By our own rule, the glass's valence edge passes over one filled level for every 20 anions, which in oxides usually puts it 0.2 to 0.7 eV under the highest, and with nitrogen can put it further. Its conduction edge passes over up to as many empty levels that are spread over fewer than ten atoms.", "run_times": ["r²SCAN and HSE06 on the channel's crystal in our DFT code (8 atoms): 52 s on 16 vCPUs (AMD EPYC).", "melt, quench and vibrations of the glass with PET-MAD, 6 runs (112 atoms): 2,508 to 2,716 s each on 4 vCPUs (AMD EPYC).", "r²SCAN relaxation of the glass in our DFT code, 6 runs (112 atoms): 93 to 296 s each on 16 vCPUs (AMD EPYC, Intel Xeon).", "levels of the glass in our DFT code, once with HSE06 and twice with dielectric-dependent PBE0, 6 runs (112 atoms): 156 to 320 s each on 16 vCPUs (AMD EPYC).", "melt and quench of the insulator on the channel with PET-MAD, 10 runs (279 atoms): 1,210 to 2,333 s each on 16 vCPUs (AMD EPYC).", "r²SCAN relaxation of the stack in our DFT code, 10 runs (279 atoms): 258 to 650 s each on 16 vCPUs (AMD EPYC, Intel Xeon)."]}